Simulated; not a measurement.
{"series": "The ions of MoCp2X2, in the gas", "what_changes": "the ligand X", "about": "These values are gathered from the members' own records, and the series may have further members that aren't given here. A pair of members is compared in the methods that have both. The methods disagree on it if two put it in opposite orders, each by more than any stated margin, and it's otherwise too close to tell if one is within that margin. Signs are counted likewise. A percentage is null where the mean size is within the margin. Agreement between methods doesn't show that they're right.", "quantities": [{"quantity": "the vertical ionisation energy, in eV", "methods_and_checks": ["Single points in PySCF, in a triple-zeta basis with diffuse functions (quadruple zeta for CCSD(T)), on ωB97X-D3(BJ) structures, with a shared spin–orbit shift and, unless the value is vertical, zero-point energy. A member may never have been made. The check that follows covers only the members that are marked as within it. On 24 measured vertical ionisation energies of transition metals' compounds (d⁰ and d¹⁰ halides and oxides, metallocenes and two carbonyls), ωB97M-V is off by a mean of 0.22 eV (2.3%), which passes the limit of 5% that was set beforehand, as do its trends."], "members": [{"member": "MoCp2H2 (X = H)", "ωB97M-V": 6.32, "PBE0-D3(BJ)": 6.27, "r²SCAN-D4": 6.29, "B2GP-PLYP-D3(BJ)": 6.38}, {"member": "MoCp2Me2 (X = Me)", "ωB97M-V": 6.07, "PBE0-D3(BJ)": 5.98, "r²SCAN-D4": 5.97, "B2GP-PLYP-D3(BJ)": 6.07}, {"member": "MoCp2F2 (X = F)", "ωB97M-V": 6.71, "PBE0-D3(BJ)": 6.58, "r²SCAN-D4": 6.5, "B2GP-PLYP-D3(BJ)": 6.6}, {"member": "MoCp2Cl2 (X = Cl)", "ωB97M-V": 6.97, "PBE0-D3(BJ)": 6.8, "r²SCAN-D4": 6.7, "B2GP-PLYP-D3(BJ)": 6.81}, {"member": "MoCp2Br2 (X = Br)", "ωB97M-V": 6.9, "PBE0-D3(BJ)": 6.69, "r²SCAN-D4": 6.59, "B2GP-PLYP-D3(BJ)": 6.69}, {"member": "MoCp2(NH2)2 (X = NH2, amido)", "ωB97M-V": 6.34, "PBE0-D3(BJ)": 6.19, "r²SCAN-D4": 6.13, "B2GP-PLYP-D3(BJ)": 6.24}, {"member": "MoCp2(OH)2 (X = OH, hydroxo)", "ωB97M-V": 6.54, "PBE0-D3(BJ)": 6.39, "r²SCAN-D4": 6.33, "B2GP-PLYP-D3(BJ)": 6.41}, {"member": "MoCp2(OMe)2 (X = OMe, methoxo)", "ωB97M-V": 6.35, "PBE0-D3(BJ)": 6.17, "r²SCAN-D4": 6.09, "B2GP-PLYP-D3(BJ)": 6.17}], "agreement": {"margin": 0.05, "all methods": {"on_each_member's_sign": {"agree": 8, "disagree": 0}, "on_each_pair's_order": {"agree": 24, "disagree": 0, "too_close_to_tell": 4}}, "PBE0-D3(BJ) against ωB97M-V": {"on_each_member's_sign": {"agree": 8, "disagree": 0}, "on_each_pair's_order": {"agree": 25, "disagree": 0, "too_close_to_tell": 3}, "mean_difference": -0.141, "mean_absolute_difference_as_percent_of_the_mean_size": 2.2, "mean_absolute_difference_in_changes_between_members_as_percent_of_their_mean_size": 16.1}, "r²SCAN-D4 against ωB97M-V": {"on_each_member's_sign": {"agree": 8, "disagree": 0}, "on_each_pair's_order": {"agree": 24, "disagree": 0, "too_close_to_tell": 4}, "mean_difference": -0.2, "mean_absolute_difference_as_percent_of_the_mean_size": 3.1, "mean_absolute_difference_in_changes_between_members_as_percent_of_their_mean_size": 28.2}, "B2GP-PLYP-D3(BJ) against ωB97M-V": {"on_each_member's_sign": {"agree": 8, "disagree": 0}, "on_each_pair's_order": {"agree": 24, "disagree": 0, "too_close_to_tell": 4}, "mean_difference": -0.104, "mean_absolute_difference_as_percent_of_the_mean_size": 1.8, "mean_absolute_difference_in_changes_between_members_as_percent_of_their_mean_size": 28.5}}}, {"quantity": "the adiabatic ionisation energy, in eV", "methods_and_checks": ["Single points in PySCF, in a triple-zeta basis with diffuse functions (quadruple zeta for CCSD(T)), on ωB97X-D3(BJ) structures, with a shared spin–orbit shift and, unless the value is vertical, zero-point energy. A member may never have been made. Each ion has the lowest form that any start reached. Other isomers weren't searched for, and may lie lower. The check that follows covers only the members that are marked as within it. On 23 measured adiabatic ionisation energies of transition metals' compounds (small oxides, carbonyls, Cp compounds and three monofluorides), ωB97M-V is off by a mean of 0.22 eV (2.9%), which passes the limit of 5% that was set beforehand, as do its trends."], "members": [{"member": "MoCp2H2 (X = H)", "ωB97M-V": 6.15, "PBE0-D3(BJ)": 6.1, "r²SCAN-D4": 6.11, "B2GP-PLYP-D3(BJ)": 6.22}, {"member": "MoCp2Me2 (X = Me)", "ωB97M-V": 5.84, "PBE0-D3(BJ)": 5.78, "r²SCAN-D4": 5.73, "B2GP-PLYP-D3(BJ)": 5.86}, {"member": "MoCp2F2 (X = F)", "ωB97M-V": 6.38, "PBE0-D3(BJ)": 6.25, "r²SCAN-D4": 6.17, "B2GP-PLYP-D3(BJ)": 6.29}, {"member": "MoCp2Cl2 (X = Cl)", "ωB97M-V": 6.65, "PBE0-D3(BJ)": 6.5, "r²SCAN-D4": 6.42, "B2GP-PLYP-D3(BJ)": 6.5}, {"member": "MoCp2Br2 (X = Br)", "ωB97M-V": 6.72, "PBE0-D3(BJ)": 6.52, "r²SCAN-D4": 6.43, "B2GP-PLYP-D3(BJ)": 6.5}, {"member": "MoCp2(NH2)2 (X = NH2, amido)", "ωB97M-V": 5.88, "PBE0-D3(BJ)": 5.71, "r²SCAN-D4": 5.62, "B2GP-PLYP-D3(BJ)": 5.75}, {"member": "MoCp2(OH)2 (X = OH, hydroxo)", "ωB97M-V": 6.17, "PBE0-D3(BJ)": 6.05, "r²SCAN-D4": 5.98, "B2GP-PLYP-D3(BJ)": 6.08}, {"member": "MoCp2(OMe)2 (X = OMe, methoxo)", "ωB97M-V": 5.99, "PBE0-D3(BJ)": 5.82, "r²SCAN-D4": 5.73, "B2GP-PLYP-D3(BJ)": 5.82}], "agreement": {"margin": 0.05, "all methods": {"on_each_member's_sign": {"agree": 8, "disagree": 0}, "on_each_pair's_order": {"agree": 24, "disagree": 0, "too_close_to_tell": 4}}, "PBE0-D3(BJ) against ωB97M-V": {"on_each_member's_sign": {"agree": 8, "disagree": 0}, "on_each_pair's_order": {"agree": 24, "disagree": 0, "too_close_to_tell": 4}, "mean_difference": -0.131, "mean_absolute_difference_as_percent_of_the_mean_size": 2.1, "mean_absolute_difference_in_changes_between_members_as_percent_of_their_mean_size": 15.8}, "r²SCAN-D4 against ωB97M-V": {"on_each_member's_sign": {"agree": 8, "disagree": 0}, "on_each_pair's_order": {"agree": 24, "disagree": 0, "too_close_to_tell": 4}, "mean_difference": -0.199, "mean_absolute_difference_as_percent_of_the_mean_size": 3.2, "mean_absolute_difference_in_changes_between_members_as_percent_of_their_mean_size": 24.4}, "B2GP-PLYP-D3(BJ) against ωB97M-V": {"on_each_member's_sign": {"agree": 8, "disagree": 0}, "on_each_pair's_order": {"agree": 24, "disagree": 0, "too_close_to_tell": 4}, "mean_difference": -0.095, "mean_absolute_difference_as_percent_of_the_mean_size": 1.9, "mean_absolute_difference_in_changes_between_members_as_percent_of_their_mean_size": 28.6}}}, {"quantity": "the adiabatic electron affinity, in eV", "methods_and_checks": ["Single points in PySCF, in a triple-zeta basis with diffuse functions (quadruple zeta for CCSD(T)), on ωB97X-D3(BJ) structures, with a shared spin–orbit shift and, unless the value is vertical, zero-point energy. A member may never have been made. Each ion has the lowest form that any start reached. Other isomers weren't searched for, and may lie lower. The check that follows covers only the members that are marked as within it. On 36 measured adiabatic electron affinities of transition metals' compounds (mostly oxides and carbonyls, with only two halides), ωB97M-V is off by a mean of 0.20 eV (9.8%), which passes the limit of 12% that was set beforehand, as do its trends."], "members": [{"member": "MoCp2H2 (X = H)", "note": "In ωB97M-V the anion lies above the neutral and a free electron, so it's at best metastable.", "ωB97M-V": -0.51, "PBE0-D3(BJ)": -0.57, "r²SCAN-D4": -0.41, "B2GP-PLYP-D3(BJ)": -0.7}, {"member": "MoCp2Me2 (X = Me)", "ωB97M-V": 0.15, "PBE0-D3(BJ)": 0.11, "r²SCAN-D4": 0.24, "B2GP-PLYP-D3(BJ)": -0.08}, {"member": "MoCp2F2 (X = F)", "note": "MoCp2F2⁻ has 2 stretched or broken Mo–C bonds (3.79, 3.80 Å). So this value isn't comparable with an intact ion's.", "ωB97M-V": 1.14, "PBE0-D3(BJ)": 1.14, "r²SCAN-D4": 1.1, "B2GP-PLYP-D3(BJ)": 0.79}, {"member": "MoCp2Cl2 (X = Cl)", "note": "MoCp2Cl2⁻ has 1 stretched or broken Mo–Cl bond (4.59 Å). Without the long bond, its pieces are C10H10ClMo (Hirshfeld charge -0.28) and Cl (Hirshfeld charge -0.72). So this value isn't comparable with an intact ion's.", "ωB97M-V": 1.73, "PBE0-D3(BJ)": 1.58, "r²SCAN-D4": 1.56, "B2GP-PLYP-D3(BJ)": 1.39}, {"member": "MoCp2Br2 (X = Br)", "note": "MoCp2Br2⁻ has 1 stretched or broken Mo–Br bond (4.76 Å). Without the long bond, its pieces are C10H10BrMo (Hirshfeld charge -0.26) and Br (Hirshfeld charge -0.73). So this value isn't comparable with an intact ion's.", "ωB97M-V": 1.87, "PBE0-D3(BJ)": 1.77, "r²SCAN-D4": 1.78, "B2GP-PLYP-D3(BJ)": 1.52}, {"member": "MoCp2(NH2)2 (X = NH2, amido)", "note": "The quartet of MoCp2(NH2)2⁻ lies too close to its doublet to be sure of its spin.", "ωB97M-V": 0.52, "PBE0-D3(BJ)": 0.4, "r²SCAN-D4": 0.48, "B2GP-PLYP-D3(BJ)": 0.23}, {"member": "MoCp2(OH)2 (X = OH, hydroxo)", "note": "MoCp2(OH)2⁻ has 2 stretched or broken Mo–C bonds (3.74, 3.80 Å). So this value isn't comparable with an intact ion's. The methods disagree on the spin of MoCp2(OH)2⁻: the doublet is lower in B2GP-PLYP-D3(BJ), by up to 0.12 eV. The relaxed MoCp2(OH)2⁻ is taken as the quartet in every method.", "ωB97M-V": 0.75, "PBE0-D3(BJ)": 0.71, "r²SCAN-D4": 0.71, "B2GP-PLYP-D3(BJ)": 0.34}, {"member": "MoCp2(OMe)2 (X = OMe, methoxo)", "note": "MoCp2(OMe)2⁻ has 2 stretched or broken Mo–C bonds (3.76, 3.80 Å). So this value isn't comparable with an intact ion's. The methods disagree on the spin of MoCp2(OMe)2⁻: the doublet is lower in B2GP-PLYP-D3(BJ), by up to 0.04 eV. The relaxed MoCp2(OMe)2⁻ is taken as the quartet in every method.", "ωB97M-V": 0.82, "PBE0-D3(BJ)": 0.79, "r²SCAN-D4": 0.77, "B2GP-PLYP-D3(BJ)": 0.38}], "agreement": {"margin": 0.05, "all methods": {"on_each_member's_sign": {"agree": 7, "disagree": 1}, "on_each_pair's_order": {"agree": 27, "disagree": 0, "too_close_to_tell": 1}}, "PBE0-D3(BJ) against ωB97M-V": {"on_each_member's_sign": {"agree": 8, "disagree": 0}, "on_each_pair's_order": {"agree": 28, "disagree": 0}, "mean_difference": -0.0675, "mean_absolute_difference_as_percent_of_the_mean_size": 7.2, "mean_absolute_difference_in_changes_between_members_as_percent_of_their_mean_size": 6.4}, "r²SCAN-D4 against ωB97M-V": {"on_each_member's_sign": {"agree": 8, "disagree": 0}, "on_each_pair's_order": {"agree": 28, "disagree": 0}, "mean_difference": -0.03, "mean_absolute_difference_as_percent_of_the_mean_size": 8.3, "mean_absolute_difference_in_changes_between_members_as_percent_of_their_mean_size": 10.6}, "B2GP-PLYP-D3(BJ) against ωB97M-V": {"on_each_member's_sign": {"agree": 7, "disagree": 1}, "on_each_pair's_order": {"agree": 27, "disagree": 0, "too_close_to_tell": 1}, "mean_difference": -0.325, "mean_absolute_difference_as_percent_of_the_mean_size": 34.7, "mean_absolute_difference_in_changes_between_members_as_percent_of_their_mean_size": 10.7}}}, {"quantity": "the peak of the total cross section for ionisation by electrons, in Å²", "methods_and_checks": ["The binary-encounter-Bethe (BEB) model, on PySCF's Hartree–Fock orbitals with its threshold moved to DFT's ionisation energy, or on G₀W₀'s levels from ωB97X-D3(BJ). Both have core potentials beyond Ne. On 1 measured peak cross section of a transition metal's compound, BEB on Hartree–Fock's levels is off by 0.30 Å² (2.0%), but that is too few to judge."], "members": [{"member": "MoCp2H2 (X = H)", "BEB on Hartree–Fock's levels": 28.5, "BEB on G₀W₀'s levels": 32.6}, {"member": "MoCp2Me2 (X = Me)", "BEB on Hartree–Fock's levels": 34.1, "BEB on G₀W₀'s levels": 39.3}, {"member": "MoCp2F2 (X = F)", "BEB on Hartree–Fock's levels": 27.2, "BEB on G₀W₀'s levels": 31.9}, {"member": "MoCp2Cl2 (X = Cl)", "BEB on Hartree–Fock's levels": 32.9, "BEB on G₀W₀'s levels": 38.1}, {"member": "MoCp2Br2 (X = Br)", "BEB on Hartree–Fock's levels": 34.7, "BEB on G₀W₀'s levels": 40.1}, {"member": "MoCp2(NH2)2 (X = NH2, amido)", "BEB on Hartree–Fock's levels": 33.0, "BEB on G₀W₀'s levels": 38.6}, {"member": "MoCp2(OH)2 (X = OH, hydroxo)", "BEB on Hartree–Fock's levels": 30.2, "BEB on G₀W₀'s levels": 35.4}, {"member": "MoCp2(OMe)2 (X = OMe, methoxo)", "BEB on Hartree–Fock's levels": 35.6, "BEB on G₀W₀'s levels": 42.0}], "agreement": {"BEB on G₀W₀'s levels against BEB on Hartree–Fock's levels": {"on_each_member's_sign": {"agree": 8, "disagree": 0}, "on_each_pair's_order": {"agree": 28, "disagree": 0}, "mean_difference": 5.22, "mean_absolute_difference_as_percent_of_the_mean_size": 16.3, "mean_absolute_difference_in_changes_between_members_as_percent_of_their_mean_size": 20.9}}}, {"quantity": "the mean static electronic polarisability, in Å³", "methods_and_checks": ["ωB97M-V without its VV10 term, in PySCF, with all electrons in x2c-TZVPPall and diffuse functions. The polarisability is the electronic part alone, from the dipole in small static fields. The check that follows covers only the members that are marked as within it. On 16 measured polarisabilities (of hydrides, halides, three metallocenes and OsO4), ωB97M-V is off by a mean of 0.31 Å³ (3.6%), which passes the limit of 6% that was set beforehand, as do its trends."], "members": [{"member": "MoCp2H2 (X = H)", "ωB97M-V": 20.5}, {"member": "MoCp2Me2 (X = Me)", "ωB97M-V": 24.6}, {"member": "MoCp2F2 (X = F)", "ωB97M-V": 20.5}, {"member": "MoCp2Cl2 (X = Cl)", "ωB97M-V": 24.6}, {"member": "MoCp2Br2 (X = Br)", "ωB97M-V": 26.9}, {"member": "MoCp2(NH2)2 (X = NH2, amido)", "ωB97M-V": 23.8}, {"member": "MoCp2(OH)2 (X = OH, hydroxo)", "ωB97M-V": 22.1}, {"member": "MoCp2(OMe)2 (X = OMe, methoxo)", "ωB97M-V": 26.0}]}]}